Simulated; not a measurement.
{"material": "amorphous Zr₅₄Ta₄₆ oxide", "family": "optical oxide films and glasses", "design": {"base": "Ta", "second": "Zr", "second_percent": 54, "third": null, "third_percent": 0, "fourth": null, "fourth_percent": 0}, "nominal_atomic_percent": {"O": 69.04, "Ta": 14.24, "Zr": 16.72}, "method": "One cell of this glass, which learned potentials quenched from the melt and DFT then relaxed. One cell's values scatter about the glass's. Springs kept the hot anions from pairing. So fast a quench leaves more disorder than a real glass has, and the composition may really crystallise or unmix. VASP then calculated the cells in r²SCAN+rVV10 at one k-point, without spin. A cell counts as relaxed if no force is over 0.15 eV/Å. A learned potential proposes how the ions follow a strain or a field, and directions in which it slides are pinned. That can leave one cell's modulus a fifth too high. The moduli are Voigt's averages, an upper bound. Neighbours are counted within 1.32 times the cation's usual distance to its three nearest anions, and their means are over the cations. The mean bond length averages each kind of bond's median. The formation energy is from the elements' crystals and molecules, whose runs had their own cutoff and k-meshes, with no correction. The electrons' responses are plain r²SCAN's. The spectrum is of independent electrons on a finer mesh, with the empty bands raised by HSE06's shift. Tauc's line is fitted where α is 30,000 to 200,000 per cm, and no gap is given where it ends well below the cells' lowest transitions. The index is at 633 nm, from ε∞ in a finite field, with that spectrum's dispersion.", "check_against_measurements": {"summary": "Against measurements on dense films and bulk glasses of oxides and oxynitrides, this method's mean error, and its root-mean-square error in a change, were: density 1% low and 5% (45 cases); Young's modulus 18% low and 21% (29 cases); index 1% high and 3% (34 cases); dielectric constant κ 3% low and 37% (76 cases); Tauc gap 13% low and 23% (31 cases, and 1 with no value). Over amorphous materials of all sorts, they were 1% high and 2% for 50 bond lengths, and 1% high and 13% for 53 coordination numbers. No formation energy or thermal conductivity was compared.", "properties": {"density": {"bar": "met", "least_change_taken_as_resolved": "12%"}, "Young's modulus": {"bar": "missed, with an error in a change of 21% (23% among films), against a bar of 11% and 64% for predicting no change", "least_change_taken_as_resolved": "26%"}, "refractive index": {"bar": "missed, with an error in a change of 4.1% among films, against a bar of 3.5% and 19% for predicting no change", "least_change_taken_as_resolved": "7%"}, "dielectric constant κ": {"bar": "missed, with an error in a change of 37% (45% among films), against a bar of 15% and 90% for predicting no change", "least_change_taken_as_resolved": "57%"}, "Tauc gap": {"bar": "missed, with an error in a change of 23%, against a bar of 9% and 39% for predicting no change", "least_change_taken_as_resolved": "26%"}, "mean bond length": {"bar": "missed, with an error in a change of 2.7% among films, against a bar of 2% and 22% for predicting no change", "least_change_taken_as_resolved": "4%"}, "mean coordination number": {"bar": "missed, with an error in a change of 13% (15% among films), against a bar of 10% and 69% for predicting no change", "least_change_taken_as_resolved": "17%"}}}, "known_limit": "In the comparison with measurements, five of nine films with much La or Zr had a calculated κ of 1.6 to 1.8 times the measured one, though two of LaLuO₃ had a third too little. So a rise in κ that comes from adding either may not be real.", "atoms_in_the_cell": {"O": 67, "Ta": 14, "Zr": 16}, "density_g_per_cm3": 6.906, "youngs_modulus_gpa": 127.398, "mean_coordination": 6.3, "mean_bond_length_angstrom": 2.084, "formation_energy_ev_per_atom": -3.34, "static_dielectric_constant": 24.021, "refractive_index": 2.184, "tauc_gap_ev": 4.793, "bulk_modulus_gpa": 92.027, "shear_modulus_gpa": 50.185, "electronic_dielectric_constant": 4.589, "hse06_gap_between_levels_at_gamma_ev": 4.781, "failures": [], "structure_from_the_learned_potential": {"cubic_cell_side_angstrom": 10.738, "positions_angstrom": {"O": [[2.783, 4.741, 7.371], [0.496, 5.538, 9.229], [4.96, 8.905, 10.219], [10.05, 8.475, 8.359], [1.079, 7.267, 6.955], [7.08, 4.446, 1.191], [9.271, 3.666, 10.732], [9.032, 5.589, 3.555], [1.276, 1.652, 6.534], [4.996, 5.719, 6.133], [5.082, 3.132, 0.614], [5.381, 3.149, 3.263], [8.743, 0.012, 5.862], [9.094, 6.575, 0.999], [5.159, 10.721, 4.886], [3.242, 5.347, 10.128], [7.784, 1.21, 1.131], [0.059, 8.572, 10.655], [7.962, 9.173, 0.012], [1.943, 5.538, 5.122], [9.373, 2.724, 6.672], [7.964, 6.064, 5.815], [6.721, 1.151, 6.869], [2.691, 2.934, 4.089], [10.198, 0.57, 10.72], [10.243, 0.416, 8.27], [7.538, 10.15, 3.786], [7.206, 3.753, 5.337], [9.419, 10.316, 2.249], [7.908, 10.324, 8.648], [10.177, 5.124, 6.678], [4.749, 2.771, 5.773], [8.393, 5.558, 8.413], [6.29, 7.997, 4.974], [3.458, 7.79, 5.116], [10.41, 1.007, 3.941], [4.083, 5.362, 3.602], [4.872, 6.412, 1.208], [1.807, 9.848, 8.409], [9.108, 3.187, 2.699], [0.672, 2.964, 8.707], [5.853, 3.945, 8.12], [3.687, 1.276, 7.694], [0.331, 3.628, 4.375], [2.633, 8.03, 0.018], [8.213, 2.445, 8.876], [8.854, 8.302, 5.396], [4.016, 8.802, 2.722], [1.07, 2.279, 1.68], [5.81, 6.86, 9.149], [5.697, 10.299, 1.416], [2.869, 2.807, 9.64], [2.449, 0.387, 4.365], [7.531, 7.83, 7.733], [6.919, 8.015, 2.51], [0.49, 9.315, 4.846], [9.531, 8.09, 3.125], [3.781, 0.964, 2.107], [5.572, 9.546, 7.555], [1.634, 7.036, 2.995], [2.658, 0.482, 10.504], [3.146, 4.196, 1.714], [6.418, 5.729, 3.539], [5.827, 1.509, 9.486], [3.254, 7.24, 8.326], [0.326, 5.236, 1.794], [1.644, 9.526, 1.993]], "Ta": [[4.141, 6.993, 10.198], [5.496, 4.279, 4.911], [9.113, 4.773, 1.535], [2.748, 6.518, 6.418], [1.209, 1.895, 4.76], [2.015, 4.423, 8.987], [6.507, 8.901, 8.953], [7.359, 9.836, 1.829], [7.961, 7.137, 4.009], [5.161, 4.563, 1.866], [9.588, 9.853, 9.778], [5.343, 2.105, 7.792], [8.703, 1.125, 7.454], [9.595, 9.905, 4.207]], "Zr": [[1.844, 4.852, 3.232], [9.669, 3.984, 8.551], [2.189, 9.013, 3.786], [9.467, 7.052, 7.043], [1.875, 1.112, 8.535], [4.933, 7.303, 3.612], [0.116, 7.439, 1.656], [4.207, 1.46, 4.03], [2.906, 2.292, 0.878], [6.655, 9.901, 5.737], [6.574, 5.792, 7.586], [9.947, 1.535, 1.81], [3.557, 9.866, 0.948], [1.372, 8.091, 8.925], [9.222, 4.228, 5.138], [7.077, 2.602, 10.705]]}}, "structure_relaxed_by_dft": {"cubic_cell_side_angstrom": 10.679, "positions_angstrom": {"O": [[2.805, 4.652, 7.326], [0.586, 5.586, 9.181], [4.854, 8.856, 10.156], [9.972, 8.427, 8.29], [1.085, 7.23, 6.885], [7.034, 4.459, 1.128], [9.254, 3.676, 10.642], [8.993, 5.575, 3.494], [1.28, 1.688, 6.524], [4.965, 5.689, 6.139], [5.065, 3.061, 0.635], [5.366, 3.102, 3.258], [8.682, 0.049, 5.79], [9.063, 6.617, 0.99], [5.156, 10.597, 4.875], [3.374, 5.214, 10.091], [7.71, 1.206, 1.129], [0.047, 8.549, 10.569], [7.871, 9.165, 10.65], [1.987, 5.445, 5.111], [9.362, 2.727, 6.602], [7.924, 6.033, 5.746], [6.676, 1.161, 6.832], [2.704, 2.899, 4.052], [10.144, 0.616, 10.632], [10.19, 0.414, 8.191], [7.483, 10.084, 3.751], [7.157, 3.721, 5.333], [9.363, 10.264, 2.198], [7.871, 10.266, 8.544], [10.136, 5.119, 6.613], [4.706, 2.733, 5.772], [8.381, 5.593, 8.361], [6.229, 7.919, 4.909], [3.451, 7.734, 5.101], [10.357, 1.025, 3.9], [4.083, 5.303, 3.605], [4.828, 6.412, 1.276], [1.786, 9.742, 8.401], [9.031, 3.201, 2.661], [0.68, 2.978, 8.721], [5.814, 3.92, 8.142], [3.661, 1.165, 7.649], [0.33, 3.628, 4.319], [2.559, 7.891, 0.079], [8.18, 2.464, 8.799], [8.724, 8.313, 5.353], [3.954, 8.801, 2.732], [1.083, 2.323, 1.69], [5.828, 6.839, 9.168], [5.618, 10.246, 1.376], [2.92, 2.738, 9.544], [2.433, 0.372, 4.386], [7.408, 7.832, 7.591], [6.875, 7.971, 2.45], [0.459, 9.278, 4.892], [9.51, 8.054, 3.13], [3.71, 0.92, 2.114], [5.481, 9.548, 7.548], [1.653, 6.977, 3.051], [2.571, 0.466, 10.491], [3.153, 4.186, 1.707], [6.39, 5.664, 3.497], [5.808, 1.441, 9.441], [3.234, 7.124, 8.32], [0.35, 5.243, 1.747], [1.512, 9.381, 2.047]], "Ta": [[4.123, 6.934, 10.178], [5.441, 4.247, 4.901], [9.093, 4.814, 1.49], [2.763, 6.454, 6.394], [1.207, 1.91, 4.742], [2.067, 4.394, 8.958], [6.447, 8.869, 8.919], [7.304, 9.842, 1.802], [7.906, 7.115, 3.939], [5.161, 4.528, 1.874], [9.535, 9.827, 9.692], [5.274, 2.072, 7.766], [8.638, 1.151, 7.377], [9.538, 9.878, 4.157]], "Zr": [[1.841, 4.809, 3.213], [9.642, 3.987, 8.474], [2.161, 8.957, 3.862], [9.411, 7.038, 6.958], [1.834, 1.064, 8.492], [4.892, 7.258, 3.523], [0.201, 7.471, 1.658], [4.212, 1.394, 4.029], [2.928, 2.28, 0.865], [6.653, 9.761, 5.758], [6.54, 5.767, 7.569], [9.904, 1.569, 1.785], [3.501, 9.79, 0.949], [1.323, 7.97, 8.887], [9.152, 4.218, 5.07], [7.027, 2.607, 10.616]]}}, "run_times": ["melt and quench on the learned potential PET-MAD-S 1.6 (with VASP's single points, to correct its pressure), 6 runs (97 to 100 atoms): 4,571 to 6,487 s each on 4 vCPUs (AMD EPYC, Intel Xeon).", "r²SCAN+rVV10 relaxation in VASP, 6 runs (97 to 100 atoms): 451 to 1,132 s each on 16 vCPUs (AMD EPYC, Intel Xeon).", "r²SCAN response to a field in VASP, 4 runs (97 to 100 atoms): 1,286 to 4,503 s each on 16 vCPUs (AMD EPYC, Intel Xeon).", "r²SCAN+rVV10 force constants in VASP, 4 runs (97 to 100 atoms): 523 to 676 s each on 16 vCPUs (AMD EPYC, Intel Xeon).", "r²SCAN+rVV10 elastic constants in VASP, 5 runs (97 to 100 atoms): 746 to 2,002 s each on 16 vCPUs (AMD EPYC, Intel Xeon).", "HSE06 levels in VASP, 4 runs (97 to 100 atoms): 162 to 438 s each on 16 vCPUs (AMD EPYC, Intel Xeon).", "r²SCAN optical spectrum in VASP, 4 runs (97 to 100 atoms): 842 to 1,403 s each on 16 vCPUs (AMD EPYC, Intel Xeon).", "r²SCAN response to a field in VASP (again, by damped steps, as the Born charges had missed their sum rule) (100 atoms): 2,277 s on 16 vCPUs (Intel Xeon).", "r²SCAN+rVV10 elastic constants in VASP, with no result: 1,248 s on 16 vCPUs (AMD EPYC)."]}